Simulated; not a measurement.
{"formula": "Ga4As3P", "space_group": "P-43m", "property": "lattice thermal conductivity", "of": {"temperature_K": 300}, "method": {"name": "the phonons' Boltzmann equation with three-phonon, four-phonon and isotope scattering, and wave-like tunnelling between branches, on forces from r²SCAN", "program": "The DFT code, phono3py 4.13 and FourPhonon 1.3, with our own scripts for the force constants", "known_error": "In our test of r²SCAN near 300 K on 44 crystals that are bonded in three dimensions, it lay typically 13% above single crystals' measured values and 50% above polycrystals', and one in ten was off by a factor of 2."}, "notes": ["The conductivity is the ordered model's. Scattering by disorder is left out, so the disordered alloy's may be several times lower, above all where it mixes unlike masses.", "The conductivity is a mean over directions, for the perfect lattice as it is at 0 K, whether or not that survives to this temperature.", "The force constants were fitted to the forces in 78 randomly displaced supercells, with Born charges found by perturbation theory with r²SCAN.", "The strongest bonds set the cubic forces' share, which says little of a loosely held atom.", "The carriers' medians are weighted by the heat that each mode carries, and that of the free path needn't be the product of the other two. These medians follow whichever modes still carry the heat, so more scattering can raise them.", "Branches are counted from the lowest at each wavevector.", "The phonons' mesh has 1,331 wavevectors, and a listed mode's share of the heat is that of all its equivalent wavevectors together. The modes nearest Γ also stand for the longer waves that the mesh misses, so their shares, and those of the lowest frequencies, depend on the mesh.", "Tunnelling between branches is in the conductivity, and is left out of the shares of the heat and of the medians. Tunnelling isn't calculated again for any figure in grains, with one isotope or without four-phonon scattering.", "The grains' walls are taken to scatter every phonon.", "Wavevectors q are in the reciprocal axes of the conventional cell.", "The remaining notes are on the crystal's structure and ground state.", "The gap in r²SCAN is typically 20 to 30% too narrow, by our tests."], "values": {"conductivity_W_per_m_K": 38, "isotopically_pure_conductivity_W_per_m_K": 39, "conductivity_in_100_nm_grains_W_per_m_K": 13, "lattice_thermal_diffusivity_mm2_per_s": 22, "isochoric_heat_capacity_MJ_per_m3_K": 1.72, "heat_carriers": {"median_free_path_nm": 350, "median_speed_km_per_s": 2.8, "median_lifetime_ps": 110, "percent_of_heat_capacity_that_carries_half_the_heat": 1.1}, "frequency_below_which_heat_is_carried_cm-1": {"50%": 52, "90%": 113}, "percent_of_heat_by_frequency_cm-1": {"0 to 20": 10, "20 to 40": 24, "40 to 60": 25, "60 to 80": 16, "80 to 100": 10, "100 to 120": 6, "120 to 140": 2, "140 to 160": 1, "160 to 180": 1, "over 180": 4}, "percent_of_heat_by_branch": {"1": 31, "2": 20, "3": 26, "4": 3, "5": 2, "6": 3, "7 to 24": 16}, "modes_that_carry_the_most_heat": [{"branch": 3, "at": "q = (1/11, 0, 0)", "equivalent_wavevectors": 6, "frequency_cm-1": 27, "speed_km_per_s": 4.9, "lifetime_ps": 750, "percent_of_heat": 9.4}, {"branch": 1, "at": "q = (1/11, 1/11, 0)", "equivalent_wavevectors": 12, "frequency_cm-1": 19, "speed_km_per_s": 2.5, "lifetime_ps": 920, "percent_of_heat": 5.0}, {"branch": 3, "at": "q = (1/11, 1/11, 0)", "equivalent_wavevectors": 12, "frequency_cm-1": 41, "speed_km_per_s": 5.2, "lifetime_ps": 210, "percent_of_heat": 4.9}, {"branch": 1, "at": "q = (2/11, 1/11, 0)", "equivalent_wavevectors": 24, "frequency_cm-1": 33, "speed_km_per_s": 3.1, "lifetime_ps": 260, "percent_of_heat": 3.5}, {"branch": 1, "at": "q = (2/11, 1/11, 1/11)", "equivalent_wavevectors": 24, "frequency_cm-1": 37, "speed_km_per_s": 2.9, "lifetime_ps": 240, "percent_of_heat": 2.7}, {"branch": 3, "at": "q = (2/11, 1/11, 0)", "equivalent_wavevectors": 24, "frequency_cm-1": 62, "speed_km_per_s": 4.8, "lifetime_ps": 86, "percent_of_heat": 2.7}, {"branch": 3, "at": "q = (2/11, 0, 0)", "equivalent_wavevectors": 6, "frequency_cm-1": 53, "speed_km_per_s": 4.8, "lifetime_ps": 310, "percent_of_heat": 2.6}, {"branch": 1, "at": "q = (1/11, 0, 0)", "equivalent_wavevectors": 6, "frequency_cm-1": 19, "speed_km_per_s": 3.4, "lifetime_ps": 400, "percent_of_heat": 2.3}], "heat_capacity_weighted_anharmonic_linewidth_percent_of_frequency": 0.57, "cubic_forces_at_classical_thermal_displacements_percent_of_harmonic": 16, "four_phonon_percent_of_heat_carrying_phonons_scattering": 9, "tunnelling_percent_of_conductivity": 1}, "structure": {"cell": {"a": 5.611}, "sites": [["Ga", "4e", 0.2457, 0.2457, 0.2457], ["As", "3c", 0, 0.5, 0.5], ["P", "1a", 0, 0, 0]], "relaxed_in": "r²SCAN", "starting_structure": "an ordered model of a disordered alloy, made by putting other elements into a structure from the Materials Project or the Crystallography Open Database and relaxing it with the learned potential PET-OMat"}, "ground_state": {"method": "r²SCAN", "program": "dft", "energy_above_hull_meV_per_atom": 5, "magnetic_order": "none"}, "notes_on_the_results": {"notes": ["The conductivity would be 10% higher without four-phonon scattering, and 2% lower in the relaxation-time approximation.", "Our own correction for the longest sound waves, which phono3py's mesh samples poorly, gives 12% of the conductivity.", "A separate calculation of its harmonic spectrum, by frozen waves, found no imaginary mode at its own wavevectors."]}, "run_times": {"this_property": ["Drawing of randomly displaced supercells: 1 s on 4 vCPUs (Intel Xeon).", "r²SCAN single point, 26 runs: from 8 s (40 atoms, 2×2×2 k-mesh) to 20 s (40 atoms, 16 k-points) on 16 vCPUs (AMD EPYC), summing to 5.2 min.", "r²SCAN single point, 56 runs: from 13 s (24 atoms, 9 k-points) to 1.7 min (32 atoms, 12 k-points) on 4 vCPUs, summing to 31 min.", "r²SCAN DFPT permittivity and Born charges with their ground state (8 atoms, 128 k-points, 432-point k-mesh for the density and further k-points of its own for the field's response): 2.8 min on 4 vCPUs (AMD EPYC).", "phono3py and FourPhonon, phonon Boltzmann transport with three-phonon scattering and randomly sampled four-phonon processes, after a fit of force constants to given forces (8 atoms, 1,331 three-phonon q-points): 58 s on 16 vCPUs (Intel Xeon).", "Together these used 3.9 vCPU-hours."]}}